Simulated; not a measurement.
{"formula": "Ba6Pd2N", "space_group": "P2_1/c", "property": "Bader charges", "method": {"name": "r²SCAN, with Bader's analysis of the density", "program": "our DFT code", "known_error": "In our tests on over 100 crystals, our DFT code's and VASP's mean charges of an element differed by 0.01 e in the median, and by about 0.3 e at most, in perchlorates, where our DFT code's match a calculation with all the electrons."}, "notes": ["Sites are numbered by element in the order of the structure's list, and are given only where an element's atoms differ by 0.05 e or more.", "A Bader charge is not an oxidation state: in a salt it's usually smaller, and in an alloy it also counts how the atoms share the space.", "Our own script averages the atoms' charges, and gives any maximum of the density on a bond between two like atoms of a non-metal or metalloid to those atoms."], "caution": "Some of these results are doubtful; see the notes after them.", "values": {"mean_charges_e": null}, "structure": {"cell": {"a": 7.521, "b": 8.359, "c": 13.187, "beta": 125}, "sites": [["Ba", "4e", 0.1108, 0.0421, 0.2345], ["Ba", "4e", 0.2177, 0.7041, 0.0608], ["Ba", "4e", 0.3641, 0.1574, 0.0655], ["Pd", "4e", 0.2925, 0.1067, 0.7514], ["N", "2a", 0, 0, 0]], "relaxed_in": "r²SCAN", "starting_structure": "a calculated one from the Alexandria database"}, "ground_state": {"method": "r²SCAN", "program": "our DFT code", "energy_above_hull_meV_per_atom": 49, "magnetic_order": "ferromagnetic", "kind_of_order_is_decided_in_this_method": false}, "notes_on_the_results": {"notes": ["A run for this analysis departs from the ground state's: a moment differs by 0.62 μB. So one of the two isn't converged, or they are in different states. For that reason its figures, which follow, don't count as the crystal's values.", "Bader charges, in e, as each element's mean: Ba +0.94, Pd −1.83 and N −1.84.", "The density has maxima away from the nuclei, whose 0.13 electrons per formula unit belong to no atom.", "Where an element's atoms differ, their charges by site are: Ba1 +0.87, Ba2 +0.95 and Ba3 +1.00.", "The atoms' regions have mean volumes, in Å³, of: Ba 37.1, Pd 46.8 and N 19.6.", "The remaining notes are on the crystal's structure and ground state.", "The magnetic order is undecided, since no order with opposed spins was tried. DFT often gives a metal weak moments that the real one lacks, so this one's may not be real."]}, "run_times": {"this_property": ["Our DFT code, r²SCAN single point with Bader charges (18 atoms, 140 k-points, spin-polarised): 31 min on 16 vCPUs (AMD EPYC)."]}}